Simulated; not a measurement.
{"formula": "ScFePd6", "space_group": "Fm-3m", "property": "relaxed structure and formation energy", "method": {"name": "r²SCAN", "program": "dft", "known_error": "On magnetic metals in our tests, it missed measured formation enthalpies by 0.08 eV per atom and volumes by 2% on average. Its competing phases and elements may have used any of our builds. Put on one zero, their energies agreed within 0.13 meV per atom in nine of ten, but about one magnetic run in fifty ended in another state."}, "notes": ["A learned potential took the relaxation's first steps, and DFT finished it. No distortion of lower symmetry was looked for, except any that an order of spins or orbitals brings, so the crystal may be unstable against one.", "The hull is built from a list of measured and predicted phases of these elements, in the same method. Most of those were relaxed by a learned potential and then loosely by DFT, which in a few left the potential's cell as it was.", "In our tests the cohesive energies of 22 transition metals missed by 0.4 eV per atom on average, and a compound carries its elements' errors in proportion.", "The states at the Fermi level are averaged over about 0.1 eV.", "Our list of phases has no other structure of this formula, so none was compared.", "r²SCAN puts the magnetic metals Cr, Fe and Co too low in energy beside many of their compounds, so one that has been made can seem unstable, most of all where that element is among its competing phases. In our tests, the formation energies of CoSb, Co₂P, Zr₂Co, HfCo₂, FeGe, FeSi and Cr₃Si lay about 0.1 to 0.2 eV per atom above measured ones, but those of Pt's alloys with Cr or Fe (CrPt₃, FePt, FePt₃ and Fe₃Pt) lay about as far below.", "r²SCAN can give a metal moments that are too large, or that the real one lacks, and can choose the wrong order."], "values": {"formation_energy_eV_per_atom": -0.489, "energy_above_hull_meV_per_atom": 24, "cohesive_energy_eV_per_atom": 4.65, "band_gap_eV": 0.0, "states_at_fermi_level_per_eV_per_atom": 0.49, "unenhanced_sommerfeld_coefficient_mJ_per_K2_per_mol_of_atoms": 1.16, "density_g_per_cm3": 10.2, "volume_Å3_per_atom": 15.04, "magnetic_order": "ferromagnetic", "kind_of_order_is_decided_in_this_method": true, "net_moment_μB_per_formula_unit": 4.25, "dimensions_of_bonding": 3, "is_polar": false, "nearest_neighbours_Å": {"Fe–Pd": 2.77, "Sc–Pd": 2.77}, "neighbours": {"Sc": "12 Pd at 2.77 Å [cuboctahedron]", "Fe": "12 Pd at 2.77 Å [cuboctahedron]", "Pd": "2 Sc at 2.77 Å, 2 Fe at 2.77 Å and 8 Pd at 2.77 Å [cuboctahedron]"}, "shortest_distances_of_other_pairs_Å": {"Sc–Fe": 3.92}, "lowest_mixture_of_other_formulas": [{"formula": "ScPd3", "space_group": "Pm-3m", "share_of_atoms": 0.5, "formation_energy_eV_per_atom": -0.867, "structure_is_from": "the Materials Project"}, {"formula": "Fe2Pd7", "space_group": "Fmmm", "share_of_atoms": 0.375, "formation_energy_eV_per_atom": -0.157, "structure_is_by_analogy": true}, {"formula": "FePd2", "space_group": "I4/mmm", "share_of_atoms": 0.125, "formation_energy_eV_per_atom": -0.161, "structure_is_from": "Alexandria"}], "energy_above_that_mixture_meV_per_atom": 24}, "structure": {"cell": {"a": 7.837}, "sites": [["Sc", "4a", 0, 0, 0], ["Fe", "4b", 0.5, 0.5, 0.5], ["Pd", "24d", 0, 0.25, 0.25]], "relaxed_in": "r²SCAN", "before_relaxation": {"source": "a calculated one, made by putting other elements into a structure from the Materials Project or the Crystallography Open Database and relaxing it with the learned potential PET-OMat", "space_group": "Fm-3m", "cell": {"a": 7.905}, "sites": [["Sc", "4a", 0, 0, 0], ["Fe", "4b", 0.5, 0.5, 0.5], ["Pd", "24d", 0, 0.25, 0.25]]}}, "notes_on_the_results": {"notes": ["The formation energy is relative to hcp Sc (ferromagnetic in r²SCAN, unlike the real metal; the moments lower that metal by about 40 meV per Sc atom), ferromagnetic bcc Fe and fcc Pd (ferromagnetic in r²SCAN, unlike the real metal; the moments lower that metal by about 10 meV per Pd atom)."]}, "run_times": {"relaxation_and_ground_state": ["r²SCAN single point, 11 runs: from 7 s (8 atoms, 7×7×7 k-mesh, light settings) to 2.9 min (16 atoms, 512 k-points, spin-polarised) on 4 vCPUs, summing to 7.5 min.", "r²SCAN relaxation, 2 runs (spin-polarised): 17 s (8 atoms, 7×7×7 k-mesh, 4 steps) and 33 s (16 atoms, 150 k-points, 5 steps) on 4 vCPUs.", "r²SCAN single point with band energies (8 atoms, 1,024 k-points, bands at 72 k-points, spin-polarised): 21 s on 4 vCPUs (Intel Xeon 6975P-C).", "Together these used 35 vCPU-minutes."]}}